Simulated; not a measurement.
{"material": "amorphous SiO₂/largely crystalline HfO₂ with an oxide layer of 50% Ge and 50% Sr", "family": "dipole layers between amorphous silica and largely crystalline hafnia", "design": {"dopant": "Ge", "codopant": "Sr", "share": 50}, "added_cations_1e14_per_cm2": {"Ge": 3.63, "Sr": 3.63}, "method": "Learned potentials made this structure. NEP89 quenched the two films, and PET-MAD relaxed them, and then, with every mass set to 25 u, melted the middle of the stack at 5000 K, held it at 3200 K for 4.5 ps, cooled it to 1400 K in 9 ps and then to 100 K, and relaxed it. r²SCAN at 500 eV (PAW, Γ point, dipole correction) then relaxed it for up to 12 steps, towards 0.12 eV/Å. Atoms tagged 0 stayed where the potentials put them, and those tagged 2 moved as one body. The undoped stacks' and crystalline oxides' values were calculated beforehand in the DFT code, with the same PAW files. A threshold shift is the vacuum step of a blank, which is the same stack with a layer of HfO₂, less this stack's.", "check_against_measurements": "This method missed its check: for six elements, differences between mean shifts were 0.32 V off, where 0.25 was allowed and predicting no change gives 0.44. That supports a large change's direction, and not its size. The other quantities are unchecked. No measured shift was compared for Ge. Measured with Sr alone, in other stacks: the most negative of five caps of unknown dose (Kirsch et al., Applied Physics Letters, 2008), whose shifts were 0.25 to 0.6 V in size (Sivasubramani et al., VLSI Symposium 2007).", "limits": "There is no silicon channel, gate metal or fixed charge, and the layer was put at the interface by hand. The potentials have no explicit long-range electrostatics. PET-MAD's energies favour large dipoles more than r²SCAN's do, so it probably exaggerates differences between layers. The slab's free faces can set its gap. The melt's height is fixed by an assumed volume for each oxide, which the added thickness mostly repeats.", "note": "This is one small glass. Its step scatters from glass to glass by 0.6 to 1.2 V, depending on the layer, so only the mean of many is a prediction. A state's shares are as the DFT code divides it among the atoms, and another division would give other shares.", "zero_of_the_shifts": "The blank only adds HfO₂ to HfO₂, which should shift nothing, yet its vacuum step lies 0.26 ± 0.05 V from that of the stack with no layer, for an unknown cause. So the zero of these shifts is unsure by about that much, and those from the blank were mostly more negative than the measured ones.", "threshold_shift_of_all_cells_V": {"mean": -0.64, "standard_error": 0.074, "cells": 128, "mean_from_the_stack_with_no_layer": -0.375}, "r2SCAN": {"vacuum_step_hafnia_less_silica_eV": 0.216, "slab_gap_eV": 3.64, "highest_filled_state_shares": {"Si": 0.0, "O": 0.95, "Hf": 0.05, "Ge": 0.0, "Sr": 0.0}, "lowest_empty_state_shares": {"Si": 0.25, "O": 0.68, "Hf": 0.02, "Ge": 0.01, "Sr": 0.03}, "threshold_shift_V": -1.994, "largest_force_left_eV_per_angstrom": 0.067, "dopants": {"Ge": {"effective_coordination_number": 3.96, "oxygen_bond_angstrom": 1.759, "share_of_its_oxygens_on_Si": 0.13, "share_of_its_oxygens_on_Hf": 0.73}, "Sr": {"effective_coordination_number": 5.16, "oxygen_bond_angstrom": 2.55, "share_of_its_oxygens_on_Si": 0.56, "share_of_its_oxygens_on_Hf": 0.38}}, "Si_O_Si_bridges": 45, "oxygens_on_one_Si": 6, "O_O_bonds": 0}, "structure_from_the_learned_potentials": {"cell_angstrom": [10.5, 10.5, 29.0], "elements": "Si O O Si O O O O O O O O O O Si O O O O Si O Si O Si O O O Si O O Si O Si Si O O O O O Si O O Si Si Si Si Si O O O O O O Si Si O O O Si Si Si Si O O O O O O Si Si O O O O O Hf O O Hf Hf O O O Hf Hf O Hf O Hf O O Hf O O O O O O O O O O Hf Hf O Hf O Hf Hf Hf O O Hf O O O O O O O O Hf O O O O O O Hf O O Hf O Hf Hf O Hf O Hf Hf Hf O O O Ge O Sr O Sr Ge O Sr O O O Sr O O O Ge O Ge O O", "tags": "01100000110010110111111101010010011001101110101111100110110000110000011012222112121222122211122222122121112111112111221112112121122211112221212211111111111111111111", "positions_angstrom": [[5.218, 5.362, 7.863], [10.447, 5.094, 14.177], [8.687, 3.589, 9.2], [4.324, 3.213, 5.974], [1.137, 1.319, 5.79], [6.629, 0.207, 5.992], [0.399, 10.289, 7.944], [4.559, 6.758, 7.304], [3.186, 4.153, 9.78], [2.845, 1.606, 12.342], [2.836, 3.386, 5.332], [2.194, 7.564, 6.52], [0.379, 8.158, 10.088], [7.838, 1.337, 8.11], [1.827, 3.49, 9.197], [9.126, 6.081, 9.834], [4.456, 1.588, 6.103], [8.787, 9.321, 9.202], [8.391, 7.966, 11.293], [8.196, 0.961, 11.973], [5.428, 5.398, 9.438], [4.702, 9.622, 9.267], [3.908, 10.275, 10.518], [5.982, 2.508, 11.593], [0.028, 6.51, 5.372], [8.918, 0.197, 13.202], [10.154, 7.907, 7.525], [9.731, 7.139, 10.869], [5.563, 3.87, 5.098], [4.366, 4.037, 7.397], [1.53, 2.448, 11.908], [4.326, 9.26, 6.152], [7.028, 4.199, 5.8], [9.636, 4.849, 8.946], [0.181, 6.411, 11.942], [3.38, 8.829, 8.516], [7.637, 2.713, 6.008], [6.08, 8.778, 9.694], [5.211, 1.262, 12.26], [1.472, 2.885, 6.069], [3.953, 6.175, 11.481], [7.257, 10.3, 11.316], [7.611, 9.068, 10.319], [0.607, 7.782, 6.202], [1.024, 5.465, 13.032], [0.201, 0.11, 6.323], [0.069, 0.198, 13.391], [5.165, 3.887, 11.584], [0.354, 1.62, 12.634], [7.372, 2.331, 12.508], [3.695, 9.59, 12.995], [1.792, 2.91, 7.66], [9.182, 0.542, 6.011], [4.369, 4.941, 10.595], [8.021, 2.164, 9.466], [9.522, 5.233, 7.421], [6.51, 2.304, 10.072], [1.426, 2.341, 10.281], [10.381, 8.952, 8.757], [7.81, 1.194, 6.508], [5.103, 0.162, 6.544], [3.623, 8.076, 7.091], [0.692, 4.638, 9.307], [8.962, 1.487, 10.628], [5.194, 0.178, 8.152], [0.514, 9.245, 5.488], [6.644, 5.122, 7.095], [0.252, 3.848, 5.596], [9.777, 5.136, 5.834], [3.882, 0.352, 12.077], [1.52, 4.037, 12.333], [8.309, 4.967, 5.112], [0.142, 4.74, 20.162], [5.427, 8.516, 22.077], [5.428, 5.798, 21.893], [1.93, 7.052, 23.474], [1.929, 5.798, 21.893], [1.449, 2.776, 14.971], [8.762, 0.461, 19.747], [5.425, 1.796, 23.466], [6.854, 1.461, 19.134], [3.675, 0.503, 23.831], [3.862, 2.972, 16.668], [7.176, 9.634, 22.363], [0.177, 4.389, 22.38], [1.924, 3.272, 22.084], [4.398, 2.038, 15.1], [7.173, 2.944, 23.9], [8.924, 1.797, 23.469], [8.926, 3.275, 22.088], [9.118, 9.807, 18.111], [2.119, 5.997, 19.774], [0.208, 0.247, 15.06], [7.176, 8.198, 23.896], [1.92, 0.548, 21.879], [8.931, 5.803, 21.899], [8.923, 0.55, 21.88], [1.929, 8.519, 22.076], [0.183, 10.225, 20.199], [0.174, 2.943, 23.902], [5.425, 0.546, 21.879], [7.164, 7.148, 19.943], [3.676, 4.386, 22.373], [3.631, 3.267, 18.619], [9.774, 7.611, 16.668], [5.395, 10.491, 19.55], [3.678, 8.2, 23.895], [2.014, 0.343, 19.474], [7.999, 6.526, 16.53], [8.842, 6.178, 19.89], [5.467, 4.176, 18.639], [7.089, 8.285, 15.911], [5.427, 7.05, 23.475], [5.225, 3.659, 14.265], [3.78, 6.978, 19.405], [7.345, 4.593, 20.316], [7.173, 0.502, 23.836], [3.68, 5.755, 23.848], [4.015, 1.329, 18.906], [7.401, 3.117, 16.746], [3.6, 4.6, 20.307], [3.678, 9.635, 22.359], [7.213, 9.793, 20.303], [0.08, 7.296, 19.326], [7.178, 5.755, 23.853], [6.21, 1.393, 15.198], [8.928, 8.521, 22.085], [8.433, 5.323, 18.127], [7.366, 3.346, 18.656], [5.427, 3.271, 22.081], [0.185, 5.756, 23.856], [1.923, 1.796, 23.467], [9.084, 2.667, 14.607], [5.529, 6.004, 19.651], [7.192, 3.337, 14.862], [1.866, 2.384, 19.606], [0.178, 9.637, 22.361], [0.172, 0.502, 23.836], [8.93, 7.054, 23.481], [0.419, 3.381, 18.594], [7.176, 4.389, 22.378], [10.291, 4.013, 16.816], [3.674, 2.944, 23.896], [0.182, 8.2, 23.895], [5.517, 8.11, 16.774], [0.831, 9.415, 12.9], [2.434, 8.054, 11.568], [9.226, 2.393, 19.159], [8.109, 0.024, 15.915], [1.444, 1.27, 15.903], [7.502, 5.351, 15.032], [4.612, 5.961, 13.932], [2.071, 4.698, 18.261], [1.499, 9.325, 17.9], [5.432, 9.471, 17.855], [2.18, 8.683, 15.053], [2.95, 0.55, 15.428], [2.182, 6.42, 13.59], [6.106, 6.617, 17.572], [10.409, 3.648, 15.152], [3.576, 9.762, 20.25], [10.424, 8.566, 18.039], [4.269, 7.714, 15.667], [1.024, 1.488, 17.55]]}, "structure_after_r2SCAN": {"cell_angstrom": [10.5, 10.5, 29.0], "elements": "Si O O Si O O O O O O O O O O Si O O O O Si O Si O Si O O O Si O O Si O Si Si O O O O O Si O O Si Si Si Si Si O O O O O O Si Si O O O Si Si Si Si O O O O O O Si Si O O O O O Hf O O Hf Hf O O O Hf Hf O Hf O Hf O O Hf O O O O O O O O O O Hf Hf O Hf O Hf Hf Hf O O Hf O O O O O O O O Hf O O O O O O Hf O O Hf O Hf Hf O Hf O Hf Hf Hf O O O Ge O Sr O Sr Ge O Sr O O O Sr O O O Ge O Ge O O", "tags": "01100000110010110111111101010010011001101110101111100110110000110000011012222112121222122211122222122121112111112111221112112121122211112221212211111111111111111111", "positions_angstrom": [[5.218, 5.362, 7.863], [10.413, 5.114, 14.194], [8.696, 3.59, 9.199], [4.324, 3.213, 5.974], [1.137, 1.319, 5.79], [6.629, 0.207, 5.992], [0.399, 10.289, 7.944], [4.559, 6.758, 7.304], [3.177, 4.149, 9.778], [2.836, 1.645, 12.314], [2.836, 3.386, 5.332], [2.194, 7.564, 6.52], [0.374, 8.164, 10.091], [7.838, 1.337, 8.11], [1.817, 3.487, 9.204], [9.13, 6.089, 9.833], [4.456, 1.588, 6.103], [8.782, 9.313, 9.189], [8.372, 7.965, 11.284], [8.165, 0.956, 11.963], [5.413, 5.399, 9.436], [4.691, 9.622, 9.268], [3.886, 10.283, 10.501], [5.962, 2.515, 11.577], [0.028, 6.51, 5.372], [8.873, 0.182, 13.187], [10.154, 7.907, 7.525], [9.724, 7.15, 10.876], [5.563, 3.87, 5.098], [4.366, 4.037, 7.397], [1.484, 2.444, 11.91], [4.326, 9.26, 6.152], [7.028, 4.199, 5.8], [9.636, 4.855, 8.949], [0.162, 6.422, 11.953], [3.38, 8.829, 8.516], [7.637, 2.713, 6.008], [6.066, 8.769, 9.682], [5.196, 1.256, 12.206], [1.472, 2.885, 6.069], [3.939, 6.184, 11.477], [7.236, 10.3, 11.281], [7.599, 9.062, 10.302], [0.607, 7.782, 6.202], [0.99, 5.462, 13.051], [0.201, 0.11, 6.323], [0.015, 0.174, 13.418], [5.151, 3.892, 11.572], [0.335, 1.569, 12.618], [7.342, 2.322, 12.49], [3.66, 9.631, 12.995], [1.792, 2.91, 7.66], [9.182, 0.542, 6.011], [4.352, 4.948, 10.598], [8.012, 2.171, 9.466], [9.522, 5.233, 7.421], [6.502, 2.332, 10.053], [1.39, 2.341, 10.276], [10.381, 8.952, 8.757], [7.81, 1.194, 6.508], [5.103, 0.162, 6.544], [3.623, 8.076, 7.091], [0.693, 4.648, 9.294], [8.943, 1.48, 10.622], [5.194, 0.178, 8.152], [0.514, 9.245, 5.488], [6.644, 5.122, 7.095], [0.252, 3.848, 5.596], [9.777, 5.136, 5.834], [3.853, 0.373, 12.059], [1.444, 4.031, 12.328], [8.309, 4.967, 5.112], [0.092, 4.756, 20.164], [5.375, 8.537, 22.083], [5.376, 5.818, 21.898], [1.878, 7.072, 23.48], [1.877, 5.819, 21.898], [1.374, 2.762, 14.948], [8.7, 0.484, 19.766], [5.373, 1.817, 23.472], [6.795, 1.458, 19.12], [3.623, 0.524, 23.836], [3.786, 2.96, 16.66], [7.124, 9.655, 22.369], [0.125, 4.41, 22.386], [1.872, 3.292, 22.09], [4.316, 2.013, 15.102], [7.122, 2.964, 23.906], [8.872, 1.817, 23.474], [8.875, 3.295, 22.093], [9.053, 9.831, 18.124], [2.069, 5.995, 19.781], [0.121, 0.257, 15.08], [7.124, 8.219, 23.902], [1.868, 0.569, 21.885], [8.879, 5.823, 21.904], [8.872, 0.57, 21.885], [1.877, 8.539, 22.082], [0.127, 10.22, 20.197], [0.123, 2.964, 23.907], [5.373, 0.566, 21.884], [7.105, 7.141, 19.942], [3.625, 4.407, 22.378], [3.572, 3.269, 18.62], [9.68, 7.621, 16.7], [5.34, 10.5, 19.563], [3.626, 8.221, 23.901], [1.959, 0.357, 19.497], [7.923, 6.506, 16.541], [8.775, 6.173, 19.9], [5.409, 4.158, 18.639], [6.997, 8.254, 15.904], [5.376, 7.071, 23.481], [5.152, 3.62, 14.243], [3.727, 6.971, 19.397], [7.279, 4.591, 20.317], [7.122, 0.522, 23.841], [3.628, 5.776, 23.853], [3.955, 1.338, 18.914], [7.362, 3.056, 16.747], [3.552, 4.606, 20.305], [3.626, 9.655, 22.365], [7.157, 9.811, 20.304], [0.001, 7.316, 19.34], [7.126, 5.776, 23.859], [6.125, 1.367, 15.193], [8.876, 8.542, 22.091], [8.365, 5.311, 18.126], [7.306, 3.338, 18.659], [5.375, 3.291, 22.087], [0.133, 5.776, 23.862], [1.872, 1.817, 23.473], [9.02, 2.717, 14.543], [5.467, 5.981, 19.676], [7.121, 3.31, 14.878], [1.795, 2.392, 19.616], [0.127, 9.657, 22.367], [0.12, 0.522, 23.842], [8.878, 7.074, 23.487], [0.358, 3.394, 18.607], [7.125, 4.409, 22.384], [10.23, 4.014, 16.809], [3.623, 2.965, 23.902], [0.13, 8.22, 23.9], [5.445, 8.089, 16.806], [0.764, 9.371, 12.955], [2.405, 8.049, 11.653], [9.165, 2.412, 19.178], [7.991, -0.018, 15.954], [1.372, 1.273, 15.911], [7.381, 5.324, 15.055], [4.622, 5.954, 13.975], [2.012, 4.695, 18.262], [1.421, 9.331, 17.87], [5.381, 9.475, 17.854], [2.089, 8.646, 15.186], [2.864, 0.529, 15.433], [2.168, 6.397, 13.593], [6.044, 6.602, 17.595], [10.346, 3.652, 15.15], [3.519, 9.775, 20.249], [10.345, 8.585, 18.061], [4.188, 7.687, 15.704], [0.964, 1.508, 17.554]]}, "run_times": ["melt and quench of 2 cells with the learned potential PET-MAD, 64 runs (164 atoms): 3,518 to 6,139 s each on 4 vCPUs (AMD EPYC).", "r²SCAN relaxation, 128 runs (164 atoms): 112 to 991 s each on 16 vCPUs (AMD EPYC, Intel Xeon).", "HSE06 single point, 4 runs (164 atoms): 433 to 729 s each on 16 vCPUs (AMD EPYC, Intel Xeon)."]}